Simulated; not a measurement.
{"step": "CH3CH* + O* → CH2CH* + OH*", "face": "Ni(111)", "about": "Part of a network of reactions for the thermal atomic layer deposition of Ni on itself. The slab was cut from the crystal at rev-vdW-DF2's lattice (a = 3.497 Å), and is 6.1 Å thick, with its lowest 50% of atoms held. It's a magnet in rev-vdW-DF2, with up to 0.7 μB on an atom, and the learned potentials that proposed its structures take no spin. In rev-vdW-DF2's tests of this slab with Cl, CO and an adatom, a finer k-mesh than the energies' moved an energy of adsorption by up to 0.01 eV (0.8%), a wider cell (where the site was the same) by 0.007 eV (0.4%), and more held layers by 0.01 eV (0.6%), where the percentages are of those energies' mean size. r²SCAN+rVV10 makes the clean slab a stronger magnet than rev-vdW-DF2 does (0.81 μB an atom against 0.65), and can stand apart on it: counted from CH₄ and H₂, it puts a C atom 0.48 eV higher, against at most 0.13 on the pure metals without spin.", "method": "Plane-wave PAW DFT in our DFT code. rev-vdW-DF2 made the structures and vibrations, from starts that learned potentials proposed, and r²SCAN+rVV10, optB88-vdW and RPBE are single points on those structures. optB88-vdW is close kin to rev-vdW-DF2, so their agreement shows little, and RPBE has no dispersion, so it binds large fragments too weakly. A star marks what is adsorbed. Each fragment is alone in its cell on a clean face, where a film that grows is crowded and rough. Energies are electronic, with no zero-point energy unless they say so. The slab is Ni64, with its lowest 32 atoms held, in a cell of 0.85 nm² by 22.5 Å, with a dipole correction. Its k-mesh is 2×2 shifted for structures and 3×3 shifted for energies, which are extrapolated from a Gaussian smearing of 0.2 eV. Each energy had a search for lower electronic states. rev-vdW-DF2's also tested for a magnet, and the other methods have spin only where it found one. Wavenumbers are with the slab held still, so by the reduced mass the stretch of a bond to one of its atoms is too low, by up to about half where that atom is much the lighter. Reactants and products are each at their lowest found, and apart, from runs that aren't among those timed here. Atoms count as bonded within 1.22 times the sum of their covalent radii plus 0.1 Å, and hollows of different stacking aren't told apart.", "search": "The learned potential PET-MAD began 18 scans and 40 guesses with the bonds half made, and refined the lowest, which it also tried at 24 other places. Another learned potential climbed from 32 copies of the lowest tops. DFT tried 3 of the lowest paths, and a lower one may exist. Moves between sites and conformers are taken to be faster than the step. One calculator jumped between all these structures, which is the likely cause of any warning on its trajectory's energy.", "known_errors": ["Against 15 barriers of small molecules on Ru, Rh, Ir and NiAl, derived from measurements (three are those of functionals that match molecular beams, one of them RPBE), the mean absolute error was 0.41 eV (46% of the mean size) in rev-vdW-DF2, 0.50 (55%) in r²SCAN+rVV10, 0.35 (39%) in optB88-vdW and 0.16 (18%) in RPBE. On average rev-vdW-DF2 put the 7 from the gas 0.56 eV (77%) too low, the 5 splittings on the surface 0.29 eV (31%) too low and the 3 recombinations 0.28 eV (22%) too high. In rev-vdW-DF2, 29 differences between them of over 0.2 eV (0.87 on average) were 58% off, and 86% had the right sign. So rev-vdW-DF2 missed our pass mark (0.2 eV and 25%, with differences under 50% off and 85% right in sign). RPBE met it. Trends between faces are barely tested. No measured case had a halogen, a precursor or a large ligand, or was on Mo or a silicide.", "A random 162 steps were searched again on PET-MAD alone, about three times as hard and from another seed. In rev-vdW-DF2 its top was over 0.1 eV lower (about 14% of a typical barrier) in 24, and that much higher in 11. Only 10 of the lower ones were converged saddles that lead to the products, and those were at most 0.5 eV lower.", "As a test of the program alone, VASP made r²SCAN+rVV10 single points on the same structures for 1099 steps of smaller fragments without spin. Its barriers differed from our DFT code's by a mean 0.004 eV (0.6% of their mean size), and by at most 0.03."], "outcome": "The top is a saddle that was converged on DFT's forces, with a negative curvature along its mode. DFT relaxations from its two sides gave the structures before and after it. Those could stop at 0.05 eV/Å, so either may be a shelf and no true minimum.", "top_above_the_reactants_eV": {"rev-vdW-DF2": 1.25, "r²SCAN+rVV10": 1.16, "optB88-vdW": 1.32, "RPBE": 1.43, "range": "0.27 eV, 21% of their mean size (0.16 eV without RPBE)"}, "reaction_energy_eV": {"rev-vdW-DF2": 0.16, "r²SCAN+rVV10": -0.09, "optB88-vdW": 0.18, "RPBE": 0.33, "range": "0.42 eV, 221% of their mean size (0.27 eV without RPBE)", "signs": "differ"}, "rates": {"about": "By transition-state theory, at kT/h over the highest in free energy of the top and the two sides, with no tunnelling, diffusion or count of equivalent paths. Where two fragments meet, a constant is per site, and is to be multiplied by both coverages. The adsorbate's atoms vibrate harmonically on a rigid slab, with imaginary modes and those under 50 cm⁻¹ raised to that, which understates the entropy of what is loosely bound.", "°C": [200, 300, 400], "forward": {"rev-vdW-DF2_zero_point_change_to_the_top_eV": -0.18, "rev-vdW-DF2_prefactor_over_the_top_at_300_°C_per_s": "3.4e+12", "log10_rate_constant_per_s": {"rev-vdW-DF2": [1.1, 3.1, 4.6], "r²SCAN+rVV10": [2.0, 3.9, 5.2], "optB88-vdW": [0.3, 2.5, 4.0], "RPBE": [-0.8, 1.5, 3.2], "range": [2.8, 2.4, 2.0], "range_without_RPBE": [1.7, 1.4, 1.2]}}, "backward": {"rev-vdW-DF2_zero_point_change_to_the_top_eV": -0.15, "rev-vdW-DF2_prefactor_over_the_top_at_300_°C_per_s": "5.2e+12", "log10_rate_constant_per_s": {"rev-vdW-DF2": [2.8, 4.6, 5.8], "r²SCAN+rVV10": [1.0, 3.0, 4.5], "optB88-vdW": [2.2, 4.1, 5.4], "RPBE": [2.6, 4.4, 5.7], "range": [1.8, 1.6, 1.3], "range_without_RPBE": [1.8, 1.6, 1.3]}}}, "in_rev-vdW-DF2": {"apart": {"CH3CH*": "C to 3 Ni; H to 1 Ni", "O*": "O to 3 Ni", "CH2CH*": "C to 3 Ni; H to 1 Ni; C to 1 Ni", "OH*": "O to 3 Ni"}, "along_the_path": {"before": {"eV_against_the_top_on_the_structures_mesh": -1.24, "parting_C3–H6_Å": 1.1, "forming_H6–O7_Å": 3.8, "bonded": "C to 3 Ni; H to 1 Ni; O to 3 Ni"}, "top": {"eV_against_the_top_on_the_structures_mesh": 0.0, "parting_C3–H6_Å": 1.5, "forming_H6–O7_Å": 1.34, "bonded": "C to 3 Ni; H to 1 Ni; C to 1 Ni; O to 3 Ni"}, "after": {"eV_against_the_top_on_the_structures_mesh": -0.95, "parting_C3–H6_Å": 3.29, "forming_H6–O7_Å": 0.97, "bonded": "C to 3 Ni; H to 1 Ni; C to 1 Ni; O to 3 Ni"}}, "at_the_top": {"bonds_to_the_slab_Å": {"C1–Ni(s)": [1.9, 1.93, 2.01], "H2–Ni(s)": [1.79], "C3–Ni(s)": [2.11], "O7–Ni(s)": [1.88, 1.89, 2.09]}, "own_bonds_Å": {"C1–H2": 1.16, "C1–C3": 1.46, "C3–H4": 1.1, "C3–H5": 1.1}, "bader_charge_e": -1.06, "bader_charges_e": {"C1": -0.39, "H2": 0.03, "C3": -0.19, "H4": 0.05, "H5": 0.05, "H6": 0.33, "O7": -0.94}, "work_function_eV": {"clean": 5.33, "with_it": 4.89}, "d_band_centre_of_the_bonded_atoms_when_clean_eV": -1.46, "moment_of_the_cell_μB": {"clean": 41.45, "with_it": 40.38}, "largest_move_of_a_slab_atom_Å": 0.13, "wavenumbers_cm-1": "1580i 160 180 260 342 355 392 462 485 603 642 791 956 1050 1093 1197 1231 1397 2407 2954 3034", "structure_Å": "C1 0.00 0.00 1.40; H2 0.86 0.66 1.80; C3 -0.19 -1.22 2.18; H4 -1.21 -1.40 2.55; H5 0.58 -1.41 2.94; H6 -0.04 -2.59 1.59; O7 0.05 -3.90 1.31; Ni(s) 0.06 -1.42 0.09; Ni(s) -1.19 0.76 0.12; Ni(s) 1.30 0.77 0.07; Ni(s) 0.05 -5.63 0.13; Ni(s) -1.26 -3.52 0.00; Ni(s) 1.36 -3.53 0.02"}}, "run_times": ["a search for a fragment's poses with the learned potential PET-MAD (70 atoms): 127 s on 16 vCPUs (AMD EPYC).", "a search for a step's saddles with the learned potential PET-MAD (71 atoms): 1,158 s on 16 vCPUs (AMD EPYC).", "rev-vdW-DF2 search for a saddle and its ends in our DFT code, with the learned potential PET-MAD choosing the steps (71 atoms): 1,041 s on 16 vCPUs (AMD EPYC).", "rev-vdW-DF2 relaxation of a slab in our DFT code (64 atoms): 78 s on 16 vCPUs (AMD EPYC).", "rev-vdW-DF2 single point on a slab in our DFT code, with a search for lower electronic states, 3 runs (64 to 71 atoms): 145 to 172 s each on 16 vCPUs (AMD EPYC, Intel Xeon).", "r²SCAN+rVV10 single point on a slab in our DFT code, with a search for lower electronic states, 2 runs (64 to 71 atoms): 550 to 682 s each on 16 vCPUs (Intel Xeon).", "optB88-vdW single point on a slab in our DFT code, with a search for lower electronic states, 2 runs (64 to 71 atoms): 158 to 193 s each on 16 vCPUs (AMD EPYC).", "RPBE single point on a slab in our DFT code, with a search for lower electronic states, 2 runs (64 to 71 atoms): 133 to 316 s each on 16 vCPUs (AMD EPYC, Intel Xeon).", "searches for saddles and their ends with a learned potential, and not DFT (71 atoms): 17 s on one shared H100.", "rev-vdW-DF2 force constants of an adsorbate by finite differences in our DFT code, 2 runs (71 atoms): 336 to 606 s each on 16 vCPUs (AMD EPYC)."]}